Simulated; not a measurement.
{"formula": "Tl2S5", "space_group": "P2_12_12_1", "property": "electric field gradients and quadrupole couplings", "method": {"name": "r²SCAN+rVV10", "program": "dft", "known_error": "In our tests on 74 crystals, 83 quadrupole couplings of various elements lay typically 10% from the measured ones, and within 25% four times in five, though small ones can be far off."}, "notes": ["The gradients are for atoms at rest. Vzz is the tensor's principal value of largest size. A coupling is the size of eQVzz/h, for the isotope's tabulated quadrupole moment Q (Stone, IAEA, INDC(NDS)-0833, 2021). A site's number counts its element's sites in the structure's order.", "Spin–orbit coupling is left out, which can move the gradients at and beside Tl. In our tests it moved some heavy elements' by next to nothing, and Bi's in Bi₂Se₃ by over half.", "We haven't compared a gradient at Tl1 and Tl2 with measurement, so the known error doesn't cover it.", "The remaining notes are on the crystal's structure and ground state.", "The gap in r²SCAN+rVV10 is typically 20 to 30% too narrow, by our tests."], "values": {"sites": {"Tl1": {"Vzz_1e21_V_per_m2": 11.6, "asymmetry": 0.09}, "Tl2": {"Vzz_1e21_V_per_m2": 13.4, "asymmetry": 0.66}, "S1": {"Vzz_1e21_V_per_m2": 25.2, "asymmetry": 0.13, "Vzz_axis": "towards a neighbouring S", "isotope": "33S", "quadrupole_coupling_size_MHz": 42.3, "highest_NQR_line_MHz": 21.2}, "S2": {"Vzz_1e21_V_per_m2": -25.8, "asymmetry": 0.56, "Vzz_axis": "at 87° to its shortest bond (to S)", "isotope": "33S", "quadrupole_coupling_size_MHz": 43.4, "highest_NQR_line_MHz": 22.8}, "S3": {"Vzz_1e21_V_per_m2": -24.0, "asymmetry": 0.63, "Vzz_axis": "at 89° to its shortest bond (to S)", "isotope": "33S", "quadrupole_coupling_size_MHz": 40.3, "highest_NQR_line_MHz": 21.4}, "S4": {"Vzz_1e21_V_per_m2": 24.8, "asymmetry": 0.1, "Vzz_axis": "towards a neighbouring S", "isotope": "33S", "quadrupole_coupling_size_MHz": 41.7, "highest_NQR_line_MHz": 20.9}, "S5": {"Vzz_1e21_V_per_m2": -23.7, "asymmetry": 0.68, "Vzz_axis": "at 89° to its shortest bond (to S)", "isotope": "33S", "quadrupole_coupling_size_MHz": 39.8, "highest_NQR_line_MHz": 21.4}}}, "structure": {"cell": {"a": 6.53, "b": 6.656, "c": 16.552}, "sites": [["Tl", "4a", 0.075, 0.2047, 0.3516], ["Tl", "4a", 0.1635, 0.4018, 0.9684], ["S", "4a", 0.0683, 0.7473, 0.327], ["S", "4a", 0.0745, 0.6211, 0.6997], ["S", "4a", 0.082, 0.3687, 0.6247], ["S", "4a", 0.0759, 0.9339, 0.9792], ["S", "4a", 0.2692, 0.8312, 0.6493]], "relaxed_in": "r²SCAN+rVV10", "starting_structure": "a measured one from the Crystallography Open Database"}, "ground_state": {"method": "r²SCAN+rVV10", "program": "dft", "energy_above_hull_meV_per_atom": 0, "magnetic_order": "none"}, "notes_on_the_results": {"notes": ["By Löwdin's projections, S1's p orbital along the axis of Vzz holds 1.02 electrons, and the two across it 1.69 each on average; S2's p orbital along the axis of Vzz holds 1.81 electrons, and the two across it 1.15 each on average; S4's p orbital along the axis of Vzz holds 1.03 electrons, and the two across it 1.68 each on average. These counts move charge from anions to cations, so they compare only between sites with like neighbours, and to about 0.03 electron. In our tests such counts followed large changes of a gradient, but not always those of about 10%."]}, "run_times": {"this_property": ["r²SCAN+rVV10 single point with electric field gradients (28 atoms, 60 k-points): 22 s on 16 vCPUs (AMD EPYC).", "r²SCAN+rVV10 single point (28 atoms, 60 k-points): 33 s on 16 vCPUs (AMD EPYC).", "Together these used 15 vCPU-minutes."]}}